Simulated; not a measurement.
{"formula": "Cu3(PO4)2·H2O", "space_group": "C2/c", "property": "magnetic ground state among collinear orders", "method": {"name": "r²SCAN", "program": "dft", "known_error": "On insulators without a U in our tests, it told rightly whether a magnet has a net moment or is an antiferromagnet in 124 of 135, missed measured ordered moments by 0.4 μB on average, and gave an order to 9 of 22 that really have none. Its competing phases and elements may have used any of our builds. Put on one zero, their energies agreed within 0.13 meV per atom in nine of ten, but about one magnetic run in fifty ended in another state."}, "notes": ["The moments are spins alone, and a site's is that within a sphere whose radius is about 0.4 of its atom's shortest bond.", "A label such as Cu1 counts that element's sites, in the structure's order."], "caution": "Some of these results are doubtful; see the notes after them.", "values": {"magnetic_order": "antiferromagnetic", "kind_of_order_is_decided_in_this_method": true, "net_moment_μB_per_formula_unit": 0.0, "site_moments_μB": {"Cu1": [0.7, -0.7], "Cu2": [0.71, -0.71], "Cu3": [0.71, -0.71], "O1": [0.05, -0.05], "O3": [0.09, -0.09, 0.0], "O5": [0.04, -0.04], "O6": [0.05, -0.05]}, "list_of_orders": [{"order": "the ground state's order (spins opposed in all of the Cu3–Cu3 pairs at 3.03 Å, all of the Cu1–Cu3 pairs at 3.10 Å, half of the Cu1–Cu2 pairs at 3.40 Å and none of the Cu1–Cu1 pairs at 3.63 Å)", "energy_meV_per_magnetic_atom": -13.4}, {"order": "spins opposed in all of the Cu3–Cu3 pairs at 3.03 Å, all of the Cu1–Cu3 pairs at 3.10 Å, all of the Cu1–Cu2 pairs at 3.40 Å and none of the Cu1–Cu1 pairs at 3.63 Å", "energy_meV_per_magnetic_atom": -11.2}, {"order": "spins opposed in all of the Cu3–Cu3 pairs at 3.03 Å, all of the Cu1–Cu3 pairs at 3.10 Å, all of the Cu1–Cu2 pairs at 3.40 Å and all of the Cu1–Cu1 pairs at 3.63 Å", "energy_meV_per_magnetic_atom": -11.1}, {"order": "parallel spins", "energy_meV_per_magnetic_atom": 0}]}, "structure": {"cell": {"a": 17.834, "b": 6.181, "c": 12.169, "beta": 104.38}, "sites": [["Cu", "8f", 0.0895, 0.1887, 0.3611], ["Cu", "8f", 0.1137, 0.4082, 0.6826], ["Cu", "8f", 0.238, 0.0929, 0.9008], ["H", "8f", 0.0299, -0.0043, 0.136], ["H", "8f", 0.0466, 0.2357, 0.0951], ["P", "8f", 0.068, 0.3197, 0.9031], ["P", "8f", 0.2471, 0.1054, 0.6437], ["O", "8f", 0.0185, 0.2609, 0.6256], ["O", "8f", 0.0213, 0.1534, 0.1468], ["O", "8f", 0.0829, 0.4929, 0.324], ["O", "8f", 0.0968, 0.3834, 0.0267], ["O", "8f", 0.1109, 0.1188, 0.8723], ["O", "8f", 0.1632, 0.167, 0.6231], ["O", "8f", 0.2039, 0.2062, 0.3892], ["O", "8f", 0.215, 0.4471, 0.2293], ["O", "8f", 0.2446, 0.4036, 0.9273]], "relaxed_in": "r²SCAN", "starting_structure": "a measured one from the Crystallography Open Database"}, "ground_state": {"method": "r²SCAN", "program": "dft", "energy_above_hull_meV_per_atom": 1}, "notes_on_the_results": {"notes": ["By their coarse meshes of k-points, the list's energies can be several meV off.", "Spins are opposed in all of the Cu3–Cu3 pairs at 3.04 Å and in all of the Cu1–Cu3 pairs at 3.11 Å.", "This is the lowest state found from 76 collinear starts. The list's distances and energies, per Cu, are from rougher runs with fewer k-points, on the structure relaxed from parallel spins. With the two compared states relaxed and with the full k-points, this state lies 14.1 meV per Cu below parallel spins. The list leaves out further states, from −10.7 up.", "Without a U, the gap in r²SCAN of a compound with moments on an open d shell can be several times too narrow."]}}